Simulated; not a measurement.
{"material": "amorphous HfO₂ on SiGe", "family": "amorphous oxides melted in DFT on cubic channels", "design": {"channel": "SiGe", "host": "Hf", "guest": null, "share": 0.1, "nitrogen": 0}, "what": "band alignment of amorphous HfO₂ and SiGe(001), as the mean of 4 stacks", "method": "A stack is periodic, with two abrupt interfaces on SiGe(001), and has no native oxide, interlayer, hydrogen or fixed charge. The insulator has just enough extra anions to take the electrons of the faces' cut bonds. The channel is an unstrained, ordered cell of eight atoms, and not a random alloy. The insulator was first melted and quenched between the faces by the learned potential PET-MAD. It was melted again by Langevin dynamics in r²SCAN (420 eV, Γ point, steps of 3 fs, every mass set to 25 u), for 3.6 ps at 4500 K, and cooled over 8.1 ps. The channel was held as the potential had left it, and its outer three planes were freed below 1100 K. Then r²SCAN relaxed it for up to about eight steps at one k-point, with the channel's inner planes held, and lined up the two sides by the potentials at their atoms. The insulator's edges are medians over 6 cells of the glass alone, which PET-MAD quenched and r²SCAN relaxed. They are from PBE0 with 1/ε∞ of exact exchange, in one snapshot of PET-MAD's zero-point and 300 K vibrations. The channel's edges are HSE06's at r²SCAN's lattice, with the valence edge raised as spin–orbit coupling raises r²SCAN's. The code is our DFT code, but for the channel's lattice and spin–orbit shift and the glass's ε∞, which are VASP's. The optical permittivity is from r²SCAN in VASP.", "check_against_measurements": {"summary": "This method failed its check, on eight pairs whose measured values were already known, all by internal photoemission in one group. The insulator's conduction edge over the channel's valence edge was 0.46 eV off about its mean miss (root mean square), where 0.35 was asked. The same stacks gave about 0.6 without the DFT melt, and one value for every pair would give 0.22. The edge lay 0.4 eV too low on silicon, on average, with ZrO₂'s 0.9 eV too low, and 0.4 eV too high on Ge and GaAs. Barriers for holes weren't scored. The channel's gap, which the barrier for electrons subtracts, is unchecked, as are the density, the permittivity and the bonds.", "properties": {}}, "caveats": ["The channel's faces keep much of the shape that the potential gave them. In trials, about three quarters of silicon's bonds to the insulator outlasted the DFT melt, and a third of Ge's and GaAs's. A silica-rich glass may melt only in part, as half or more of a silica layer's bonds outlasted it too.", "A stack has a gap if r²SCAN gives it over 0.3 eV at its one k-point. The others are averaged in, and the mean is unsound if they are the majority.", "By our own rule, a cell is partly crystallised if its cations' strongest Bragg peak is over half a perfect crystal's. Glassy ones have 0.15 to 0.4 of it, and some lie between.", "The hybrid's gaps of these glasses can miss those of real films by about 2 eV either way. Silica's is 9.9 eV against a measured 8.9 (Afanas'ev and Stesmans, 2000)."], "percent_of_stacks_with_a_gap": 100.0, "channel_gap_ev": 0.881, "values": {"electron_barrier_ev": 1.958, "hole_barrier_ev": 3.394, "insulator_gap_ev": 6.233, "density_g_cm3": 8.912, "optical_permittivity": 4.128}, "standard_errors_of_sampling": {"electron_barrier_ev": 0.112, "hole_barrier_ev": 0.131, "insulator_gap_ev": 0.142, "density_g_cm3": 0.178, "optical_permittivity": 0.071}, "standard_deviation_between_stacks_ev": 0.191, "with_the_glass_edges_from": {"r2scan": {"electron_barrier_ev": 1.303, "hole_barrier_ev": 2.469}, "hse06": {"electron_barrier_ev": 1.708, "hole_barrier_ev": 3.173}, "dielectric_dependent_pbe0_at_rest": {"electron_barrier_ev": 2.063, "hole_barrier_ev": 3.483}}, "partly_crystallised_but_counted_with_the_rest": {"stacks": "0 of 4", "cells_of_the_glass": "0 of 6"}, "without_the_dft_melt": {"electron_barrier_ev": 1.861, "hole_barrier_ev": 3.49}, "definitions": "The barrier for holes is the channel's valence edge less the insulator's, and that for electrons is the insulator's conduction edge less the channel's. By our own rule, the glass's valence edge passes over one filled level for every 20 anions, which in oxides usually puts it 0.2 to 0.7 eV under the highest, and with nitrogen can put it further. Its conduction edge passes over up to as many empty levels that are spread over fewer than ten atoms.", "run_times": ["r²SCAN and HSE06 on the channel's crystal in our DFT code (8 atoms): 40 s on 16 vCPUs (AMD EPYC).", "melt, quench and vibrations of the glass with PET-MAD, 6 runs (99 atoms): 858 to 1,550 s each on 4 vCPUs (AMD EPYC, Intel Xeon).", "r²SCAN relaxation of the glass in our DFT code, 6 runs (99 atoms): 121 to 575 s each on 16 vCPUs (AMD EPYC, Intel Xeon).", "levels of the glass in our DFT code, once with HSE06 and twice with dielectric-dependent PBE0, 6 runs (99 atoms): 457 to 883 s each on 16 vCPUs (AMD EPYC, Intel Xeon).", "melt and quench of the insulator on the channel with PET-MAD, 4 runs (218 atoms): 812 to 1,100 s each on 16 vCPUs (AMD EPYC).", "r²SCAN dynamics of the stack in our DFT code, 156 runs (218 atoms): 630 to 4,223 s each on 16 vCPUs (AMD EPYC, Intel Xeon).", "r²SCAN relaxation of the stack in our DFT code, 8 runs (218 atoms): 183 to 435 s each on 16 vCPUs (AMD EPYC, Intel Xeon)."]}